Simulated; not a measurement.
{"subject": "Diffusion of Sb in place of Si, with one Si vacancy, at charge 0, along the Σ5 (310)[001] symmetric tilt boundary of Si (diamond)", "series": ["Vacancies, alone or with a guest, diffusing along the Σ5 (310)[001] symmetric tilt boundary of Si (diamond), in which the moving element or its charge changes", "Diffusion of Sb in place of Si, with one Si vacancy, at charge 0, along grain boundaries of Si (diamond), in which the boundary changes"], "method": "Plane-wave PAW r²SCAN, at a cutoff of 300 eV, with no spin–orbit coupling, zero-point energy, tunnelling or entropy. The periodic cell has 144 sites and one defect, 10.2 Å from its images. Its size is fixed, as are the atoms at its second boundary, 15.6 Å away. The perfect crystal's cell has 216 sites, and meshes that are about as dense. A learned potential proposed the defect's forms and the hops between them, some of several atoms at once, within about 4.5 Å of the boundary. An optimiser of ours then relaxed on r²SCAN's forces the forms that might be lowest, and the forms and saddles of the lowest routes, aiming at 0.03 eV/Å, on 6 k-points and with a Gaussian smearing of 0.01 eV. It passed by those of the host's hops that the potential, corrected by the case's DFT results, put about 0.3 eV or more under their route's top. For some lesser hop it found only a path that stays under the route's top, and no saddle. Hops in which atoms pass from site to site in a ring round the cell were left out. Each relaxed hop was traced from end to end, in steps that move no atom by more than about 0.7 Å, so a short one may have no points but its ends and its top. No frequencies were calculated. Each energy is a single point on 6 k-points, with a search for lower electronic states, extrapolated from a smearing of 0.01 eV. In the hybrids that search is the program's lighter one. The other methods are such single points on r²SCAN's deciding structures, on 6 k-points, scaled to their own volume of Si: HSE06 (300 eV, lengths × 0.999), DD-PBE0 (300 eV, lengths × 1.0024) and PBEsol (300 eV, lengths × 0.9978). Lengths, charges and moments are r²SCAN's. DD-PBE0 is a dielectric-dependent hybrid, whose share of exact exchange, 0.085, is one over r²SCAN's electronic permittivity of the host. Levels are means over the k-points, counted from the perfect crystal's valence edge. One with little share near the defect is the host's. A route is a chain of hops that carries Sb on without end, at least partly along the named direction, and its migration barrier is its highest point over that defect's lowest form. A guest and its vacancy or extra atom travel together, within about half the cell's width, so routes on which they part are left out. Each migration barrier counts from the lowest state in its own cell, so where the boundary binds the mover it can have a higher one than the crystal and still carry more.", "known_errors": "In random cases with a gap, a second search, twice as hard and on another potential, changed the easiest direction's value by 0.14 eV on average (10% of the mean value), and by over 0.1 eV in 2 of 12, and the other direction's by 0.05 eV on average (3% of the mean value), and by over 0.1 eV in 1 of 10. In tests, mostly of metals' grain boundaries, a new search in a cell of about twice the area changed the easiest direction's value by 0.15 eV on average (8% of the mean value), and by over 0.1 eV in 7 of 12, and the other direction's by 0.13 eV on average (6% of the mean value), and by over 0.1 eV in 3 of 11. One ordered boundary or interface at 0 K isn't a real one, which is more disordered and has many routes.", "lab_check": "Too few measurements could be compared to pass or fail our migration barriers in semiconductors. The mean error of r²SCAN was 1.39 eV for 5 activation energies of guests in polycrystalline Si, two of them of one guest (51% of their size, with 4 of ours too low). A dopant's measured one includes the cost of forming the defect that carries it, which a migration barrier doesn't. Counted instead from the dopant on its site, as we did only afterwards, As's two values are 30 and 33% too low.", "clean_boundary": {"method": "r²SCAN", "crystal": "diamond", "sigma": 5, "disorientation_deg": 36.87, "energy_J_m2": 0.403, "excess_volume_A": 0.14, "work_of_separation_J_m2": 2.89, "roomiest_hole_radius_A": 2.53, "roomiest_hole_radius_in_the_bulk_A": 2.36, "repeat_in_coincidence_cells": 1, "found_by": "A search of 964 trials on interatomic potentials, ranked by the learned PET-MAD, varied the grains' slide, the boundary's number of atoms and its repeat, at the crystal's composition. r²SCAN relaxed the lowest candidates, and this is the lowest of those that ended soundly, or the simplest that ties with it."}, "gap_of_the_perfect_crystal_eV": {"r²SCAN": 0.77, "HSE06": 1.13, "DD-PBE0": 0.99, "PBEsol": 0.47}, "in_the_perfect_crystal": [{"defect": "Sb in place of Si, with one Si vacancy", "searched": {"PET-MAD": {"starts": 17, "forms": 6, "paths": 23}, "r²SCAN": {"forms": 4, "paths": 3, "further_tops_looked_at": 12}}, "forms": [{"form": "A", "Sb": {"neighbours_A": {"Si": [2.58, 2.58, 2.6]}, "next_atom_beyond_those_A": 3.44, "Voronoi_volume_A3": 25.8, "from_the_nearest_Si_site_A": 0.34, "Bader_charge_e": -0.14, "moment_muB": 0.04}, "emptiest_Si_site_before_it_was_emptied": {"neighbours_A": {"Si": [2.36, 2.36, 2.36, 2.36]}, "next_atom_beyond_those_A": 3.85, "Voronoi_volume_A3": 20.2}, "nearest_atom_to_that_site_now_A": 2.02, "Sb_to_that_A": 2.02, "levels": {"r²SCAN": {"highest_filled": {"eV": 0.05, "share_near_the_defect": 0.32}, "lowest_empty": {"eV": 0.63, "share_near_the_defect": 0.39}, "cell_moment_muB": 1.0}, "HSE06": {"highest_filled": {"eV": 0.11, "share_near_the_defect": 0.35}, "lowest_empty": {"eV": 0.97, "share_near_the_defect": 0.41}, "cell_moment_muB": 1.0}}, "over_the_lowest_form_eV": {"r²SCAN": 0.0}}, {"form": "B", "Sb": {"neighbours_A": {"Si": [2.84, 2.84, 2.84, 2.9, 2.94, 2.94]}, "next_atom_beyond_those_A": 4.02, "Voronoi_volume_A3": 24.0, "from_the_nearest_Si_site_A": 1.11, "Bader_charge_e": 0.1, "moment_muB": 0.03}, "emptiest_Si_site_before_it_was_emptied": {"neighbours_A": {"Si": [2.36, 2.36, 2.36, 2.36]}, "next_atom_beyond_those_A": 3.85, "Voronoi_volume_A3": 20.2}, "nearest_atom_to_that_site_now_A": 1.25, "Sb_to_that_A": 1.25, "levels": {"r²SCAN": {"highest_filled": {"eV": 0.13, "share_near_the_defect": 0.37}, "lowest_empty": {"eV": 0.45, "share_near_the_defect": 0.46}, "cell_moment_muB": 1.0}}, "over_the_lowest_form_eV": {"r²SCAN": 0.06}}, {"form": "C", "Sb": {"neighbours_A": {"Si": [2.56, 2.57, 2.57, 2.57]}, "next_atom_beyond_those_A": 3.84, "Voronoi_volume_A3": 24.4, "from_the_nearest_Si_site_A": 0.06, "Bader_charge_e": -0.4, "moment_muB": 0.0}, "emptiest_Si_site_before_it_was_emptied": {"neighbours_A": {"Si": [2.36, 2.36, 2.36, 2.36]}, "next_atom_beyond_those_A": 3.85, "Voronoi_volume_A3": 20.2}, "nearest_atom_to_that_site_now_A": 1.74, "Sb_to_that_A": 4.46, "levels": {"r²SCAN": {"highest_filled": {"eV": 0.17, "share_near_the_defect": 0.35}, "lowest_empty": {"eV": 0.7, "share_near_the_defect": 0.36}, "cell_moment_muB": 1.0}}, "over_the_lowest_form_eV": {"r²SCAN": 1.17}}], "main_hops": [{"hop": 1, "between_forms": ["A", "A"], "atoms_that_move_A": [["Sb", 1.68]], "Sb_at_the_top": {"neighbours_A": {"Si": [2.79, 2.79, 2.8, 2.96, 3.01, 3.02]}, "next_atom_beyond_those_A": 4.0, "Voronoi_volume_A3": 24.1, "Bader_charge_e": 0.09, "moment_muB": -0.04}, "levels": {"r²SCAN": {"highest_filled": {"eV": 0.11, "share_near_the_defect": 0.38}, "lowest_empty": {"eV": 0.49, "share_near_the_defect": 0.46}, "cell_moment_muB": -1.0}}, "top_over_its_two_ends_eV": {"r²SCAN": [0.07, 0.07]}, "top_over_the_lowest_form_eV": {"r²SCAN": 0.07}}, {"hop": 2, "between_forms": ["A", "C"], "atoms_that_move_A": [["Si", 2.04], ["Si", 1.94]], "Si_at_the_top": {"neighbours_A": {"Si": [2.62, 2.63, 2.66, 2.67, 2.71, 2.86]}, "next_atom_beyond_those_A": 3.91, "Voronoi_volume_A3": 19.8, "Bader_charge_e": 0.22, "moment_muB": 0.03}, "levels": {"r²SCAN": {"highest_filled": {"eV": 0.12, "share_near_the_defect": 0.47}, "lowest_empty": {"eV": 0.32, "share_near_the_defect": 0.46}, "cell_moment_muB": 1.0}, "HSE06": {"highest_filled": {"eV": 0.19, "share_near_the_defect": 0.49}, "lowest_empty": {"eV": 0.57, "share_near_the_defect": 0.5}, "cell_moment_muB": 1.0}}, "top_over_its_two_ends_eV": {"r²SCAN": [1.23, 0.06]}, "top_over_the_lowest_form_eV": {"r²SCAN": 1.23}}], "lowest_route_in_any_direction": {"hops_in_a_repeat": 12, "repeat_A": 3.85, "highest_hop": 2, "migration_barrier_eV": {"r²SCAN": 1.23, "HSE06": 1.25, "DD-PBE0": 1.15, "PBEsol": 0.88}}}], "at_the_boundary": [{"defect": "Sb in place of Si, with one Si vacancy", "searched": {"PET-MAD": {"starts": 250, "forms": 209, "paths": 279}, "r²SCAN": {"forms": 33, "paths": 21, "further_tops_looked_at": 12}}, "forms": [{"form": "A", "Sb": {"height_A": 2.31, "neighbours_A": {"Si": [2.58, 2.59, 2.6]}, "next_atom_beyond_those_A": 3.56, "Voronoi_volume_A3": 28.8, "from_the_nearest_Si_site_A": 0.31, "moment_muB": 0.02}, "emptiest_Si_site_before_it_was_emptied": {"height_A": 0.91, "neighbours_A": {"Si": [2.34, 2.38, 2.38, 2.44]}, "next_atom_beyond_those_A": 3.48, "Voronoi_volume_A3": 21.2}, "nearest_atom_to_that_site_now_A": 2.11, "Sb_to_that_A": 2.12, "levels": {"r²SCAN": {"highest_filled": {"eV": -0.15, "share_near_the_defect": 0.47}, "lowest_empty": {"eV": 0.77, "share_near_the_defect": 0.42}, "cell_moment_muB": 1.0}, "HSE06": {"highest_filled": {"eV": -0.07, "share_near_the_defect": 0.49}, "lowest_empty": {"eV": 1.12, "share_near_the_defect": 0.43}, "cell_moment_muB": 1.0}}, "over_the_lowest_form_eV": {"r²SCAN": 0.0}}, {"form": "B", "Sb": {"height_A": 3.18, "neighbours_A": {"Si": [2.59, 2.61, 2.63]}, "next_atom_beyond_those_A": 3.12, "Voronoi_volume_A3": 25.7, "from_the_nearest_Si_site_A": 0.45, "moment_muB": 0.08}, "emptiest_Si_site_before_it_was_emptied": {"height_A": 1.89, "neighbours_A": {"Si": [2.33, 2.34, 2.38, 2.38]}, "next_atom_beyond_those_A": 3.49, "Voronoi_volume_A3": 20.6}, "nearest_atom_to_that_site_now_A": 1.91, "Sb_to_that_A": 1.91, "levels": {"r²SCAN": {"highest_filled": {"eV": 0.18, "share_near_the_defect": 0.52}, "lowest_empty": {"eV": 0.8, "share_near_the_defect": 0.43}, "cell_moment_muB": 1.0}, "HSE06": {"highest_filled": {"eV": 0.3, "share_near_the_defect": 0.53}, "lowest_empty": {"eV": 1.13, "share_near_the_defect": 0.44}, "cell_moment_muB": 1.0}}, "over_the_lowest_form_eV": {"r²SCAN": 0.05}}, {"form": "C", "Sb": {"height_A": 0.31, "neighbours_A": {"Si": [2.53, 2.56, 2.58]}, "next_atom_beyond_those_A": 3.5, "Voronoi_volume_A3": 27.4, "from_the_nearest_Si_site_A": 0.28, "moment_muB": 0.03}, "emptiest_Si_site_before_it_was_emptied": {"height_A": 0.91, "neighbours_A": {"Si": [2.34, 2.38, 2.38, 2.44]}, "next_atom_beyond_those_A": 3.48, "Voronoi_volume_A3": 21.2}, "nearest_atom_to_that_site_now_A": 2.09, "Sb_to_that_A": 2.23, "levels": {"r²SCAN": {"highest_filled": {"eV": -0.2, "share_near_the_defect": 0.41}, "lowest_empty": {"eV": 0.7, "share_near_the_defect": 0.46}, "cell_moment_muB": 1.0}}, "over_the_lowest_form_eV": {"r²SCAN": 0.32}}, {"form": "D", "Sb": {"height_A": 2.65, "neighbours_A": {"Si": [2.58, 2.58, 2.59]}, "next_atom_beyond_those_A": 3.54, "Voronoi_volume_A3": 27.9, "from_the_nearest_Si_site_A": 0.21, "Bader_charge_e": -0.13, "moment_muB": 0.02}, "emptiest_Si_site_before_it_was_emptied": {"height_A": 4.32, "neighbours_A": {"Si": [2.35, 2.35, 2.38, 2.39]}, "next_atom_beyond_those_A": 3.73, "Voronoi_volume_A3": 20.4}, "nearest_atom_to_that_site_now_A": 2.02, "Sb_to_that_A": 2.2, "levels": {"r²SCAN": {"highest_filled": {"eV": -0.13, "share_near_the_defect": 0.38}, "lowest_empty": {"eV": 0.66, "share_near_the_defect": 0.42}, "cell_moment_muB": 1.0}}, "over_the_lowest_form_eV": {"r²SCAN": 0.87}}, {"form": "E", "Sb": {"height_A": 0.74, "neighbours_A": {"Si": [2.52, 2.59, 2.59]}, "next_atom_beyond_those_A": 3.38, "Voronoi_volume_A3": 27.3, "from_the_nearest_Si_site_A": 0.25, "Bader_charge_e": -0.2, "moment_muB": 0.02}, "emptiest_Si_site_before_it_was_emptied": {"height_A": 0.38, "neighbours_A": {"Si": [2.36, 2.37, 2.38, 2.44]}, "next_atom_beyond_those_A": 3.49, "Voronoi_volume_A3": 21.2}, "nearest_atom_to_that_site_now_A": 2.04, "Sb_to_that_A": 2.23, "levels": {"r²SCAN": {"highest_filled": {"eV": -0.19, "share_near_the_defect": 0.4}, "lowest_empty": {"eV": 0.58, "share_near_the_defect": 0.43}, "cell_moment_muB": 1.0}}, "over_the_lowest_form_eV": {"r²SCAN": 0.94}}, {"form": "F", "Sb": {"height_A": 1.03, "neighbours_A": {"Si": [2.57, 2.57, 2.58]}, "next_atom_beyond_those_A": 3.37, "Voronoi_volume_A3": 26.1, "from_the_nearest_Si_site_A": 0.35, "Bader_charge_e": -0.11, "moment_muB": 0.05}, "emptiest_Si_site_before_it_was_emptied": {"height_A": 1.69, "neighbours_A": {"Si": [2.37, 2.37, 2.38, 2.39]}, "next_atom_beyond_those_A": 3.66, "Voronoi_volume_A3": 21.2}, "nearest_atom_to_that_site_now_A": 2.1, "Sb_to_that_A": 2.1, "levels": {"r²SCAN": {"highest_filled": {"eV": -0.14, "share_near_the_defect": 0.47}, "lowest_empty": {"eV": 0.55, "share_near_the_defect": 0.43}, "cell_moment_muB": 1.0}}, "over_the_lowest_form_eV": {"r²SCAN": 1.16}}, {"form": "G", "Sb": {"height_A": 2.53, "neighbours_A": {"Si": [2.57, 2.58, 2.61, 2.63]}, "next_atom_beyond_those_A": 3.79, "Voronoi_volume_A3": 25.8, "from_the_nearest_Si_site_A": 0.04, "moment_muB": 0.01}, "emptiest_Si_site_before_it_was_emptied": {"height_A": 2.74, "neighbours_A": {"Si": [2.32, 2.33, 2.33, 2.36]}, "next_atom_beyond_those_A": 3.48, "Voronoi_volume_A3": 19.4}, "nearest_atom_to_that_site_now_A": 1.85, "Sb_to_that_A": 4.53, "levels": {"r²SCAN": {"highest_filled": {"eV": 0.2, "share_near_the_defect": 0.48}, "lowest_empty": {"eV": 0.67, "share_near_the_defect": 0.5}, "cell_moment_muB": 1.0}}, "over_the_lowest_form_eV": {"r²SCAN": 1.48}}, {"form": "H", "Sb": {"height_A": 1.02, "neighbours_A": {"Si": [2.54, 2.54, 2.58, 2.61]}, "next_atom_beyond_those_A": 3.75, "Voronoi_volume_A3": 25.0, "from_the_nearest_Si_site_A": 0.12, "moment_muB": 0.0}, "emptiest_Si_site_before_it_was_emptied": {"height_A": 0.38, "neighbours_A": {"Si": [2.36, 2.37, 2.38, 2.44]}, "next_atom_beyond_those_A": 3.49, "Voronoi_volume_A3": 21.2}, "nearest_atom_to_that_site_now_A": 2.0, "Sb_to_that_A": 3.58, "levels": {"r²SCAN": {"highest_filled": {"eV": -0.03, "share_near_the_defect": 0.44}, "lowest_empty": {"eV": 0.66, "share_near_the_defect": 0.47}, "cell_moment_muB": 1.0}}, "over_the_lowest_form_eV": {"r²SCAN": 1.76}}], "main_hops": [{"hop": 1, "between_forms": ["E", "C"], "atoms_that_move_A": [["Sb", 2.02]], "Sb_at_the_top": {"height_A": 0.35, "neighbours_A": {"Si": [2.7, 2.8, 2.83, 2.91, 3.19, 3.2]}, "next_atom_beyond_those_A": 3.57, "Voronoi_volume_A3": 25.3, "moment_muB": 0.04}, "levels": {"r²SCAN": {"highest_filled": {"eV": 0.0, "share_near_the_defect": 0.46}, "lowest_empty": {"eV": 0.36, "share_near_the_defect": 0.5}, "cell_moment_muB": 1.0}}, "top_over_its_two_ends_eV": {"r²SCAN": [0.79, 1.41]}, "top_over_the_lowest_form_eV": {"r²SCAN": 1.72}}, {"hop": 2, "between_forms": ["one that isn't listed", "one that isn't listed"], "atoms_that_move_A": [["Si", 1.88], ["Si", 0.82]], "Si_at_the_top": {"height_A": 3.19, "neighbours_A": {"Si": [2.43, 2.44, 2.57], "Sb": [2.81]}, "next_atom_beyond_those_A": 3.29, "Voronoi_volume_A3": 21.7, "moment_muB": -0.02}, "levels": {"r²SCAN": {"highest_filled": {"eV": 0.05, "share_near_the_defect": 0.53}, "lowest_empty": {"eV": 0.54, "share_near_the_defect": 0.58}, "cell_moment_muB": -1.0}}, "top_over_the_lowest_form_eV": {"r²SCAN": 1.79}}, {"hop": 3, "between_forms": ["one that isn't listed", "one that isn't listed"], "atoms_that_move_A": [["Si", 1.89], ["Si", 1.82]], "Si_at_the_top": {"height_A": 0.4, "neighbours_A": {"Si": [2.43, 2.46, 2.51], "Sb": [2.59]}, "next_atom_beyond_those_A": 3.25, "Voronoi_volume_A3": 22.2, "moment_muB": 0.05}, "levels": {"r²SCAN": {"highest_filled": {"eV": -0.08, "share_near_the_defect": 0.52}, "lowest_empty": {"eV": 0.16, "share_near_the_defect": 0.55}, "cell_moment_muB": 1.0}}, "top_over_the_lowest_form_eV": {"r²SCAN": 1.82}}, {"hop": 4, "between_forms": ["one that isn't listed", "D"], "atoms_that_move_A": [["Si", 1.74], ["Si", 1.25]], "Si_at_the_top": {"height_A": 4.63, "neighbours_A": {"Si": [2.35, 2.44]}, "next_atom_beyond_those_A": 2.73, "Voronoi_volume_A3": 21.8, "moment_muB": 0.09}, "levels": {"r²SCAN": {"highest_filled": {"eV": 0.05, "share_near_the_defect": 0.52}, "lowest_empty": {"eV": 0.47, "share_near_the_defect": 0.55}, "cell_moment_muB": 1.0}, "HSE06": {"highest_filled": {"eV": 0.15, "share_near_the_defect": 0.54}, "lowest_empty": {"eV": 0.78, "share_near_the_defect": 0.56}, "cell_moment_muB": 1.0}}, "top_over_the_lowest_form_eV": {"r²SCAN": 1.82}}, {"hop": 5, "between_forms": ["D", "G"], "atoms_that_move_A": [["Si", 1.72], ["Si", 1.7]], "Si_at_the_top": {"height_A": 2.95, "neighbours_A": {"Si": [2.47, 2.51, 2.67, 2.72, 2.83, 3.06]}, "next_atom_beyond_those_A": 3.89, "Voronoi_volume_A3": 20.1, "Bader_charge_e": 0.17, "moment_muB": 0.04}, "levels": {"r²SCAN": {"highest_filled": {"eV": -0.07, "share_near_the_defect": 0.51}, "lowest_empty": {"eV": 0.36, "share_near_the_defect": 0.57}, "cell_moment_muB": 1.0}, "HSE06": {"highest_filled": {"eV": 0.01, "share_near_the_defect": 0.55}, "lowest_empty": {"eV": 0.65, "share_near_the_defect": 0.59}, "cell_moment_muB": 1.0}}, "top_over_its_two_ends_eV": {"r²SCAN": [0.98, 0.36]}, "top_over_the_lowest_form_eV": {"r²SCAN": 1.84}}, {"hop": 6, "between_forms": ["H", "F"], "atoms_that_move_A": [["Si", 2.23]], "Si_at_the_top": {"height_A": 1.0, "neighbours_A": {"Si": [2.45, 2.66, 2.78, 3.16], "Sb": [2.67]}, "next_atom_beyond_those_A": 3.78, "Voronoi_volume_A3": 24.6, "moment_muB": -0.0}, "levels": {"r²SCAN": {"highest_filled": {"eV": 0.05, "share_near_the_defect": 0.5}, "lowest_empty": {"eV": 0.5, "share_near_the_defect": 0.54}, "cell_moment_muB": 1.0}, "HSE06": {"highest_filled": {"eV": 0.14, "share_near_the_defect": 0.51}, "lowest_empty": {"eV": 0.81, "share_near_the_defect": 0.55}, "cell_moment_muB": 1.0}}, "top_over_its_two_ends_eV": {"r²SCAN": [0.55, 1.15]}, "top_over_the_lowest_form_eV": {"r²SCAN": 2.31}}], "lowest_route_along_[001]": {"hops_in_a_repeat": 18, "repeat_A": {"[001]": 5.44, "[1-30]": 0.0}, "highest_hop": 6, "migration_barrier_eV": {"r²SCAN": 2.31, "HSE06": 2.39, "DD-PBE0": 2.22, "PBEsol": 2.06}}, "lowest_route_along_[1-30]": {"hops_in_a_repeat": 40, "repeat_A": {"[001]": 0.0, "[1-30]": 8.61}, "highest_hop": 5, "migration_barrier_eV": {"r²SCAN": 1.84, "HSE06": 1.88, "DD-PBE0": 1.71, "PBEsol": 1.43}}}], "result": {"in the perfect crystal": {"migration_barrier_eV": {"r²SCAN": 1.23, "HSE06": 1.25, "DD-PBE0": 1.15, "PBEsol": 0.88}}, "along [001]": {"migration_barrier_eV": {"r²SCAN": 2.31, "HSE06": 2.39, "DD-PBE0": 2.22, "PBEsol": 2.06}}, "along [1-30]": {"migration_barrier_eV": {"r²SCAN": 1.84, "HSE06": 1.88, "DD-PBE0": 1.71, "PBEsol": 1.43}}, "segregation_energy_eV_negative_if_bound": {"r²SCAN": -1.23, "HSE06": -1.29, "DD-PBE0": -1.15, "PBEsol": -0.98}, "easiest_top_over_the_lowest_state_in_the_perfect_crystal_eV": {"r²SCAN": 0.62, "HSE06": 0.59, "DD-PBE0": 0.56, "PBEsol": 0.45}, "easiest_direction_less_the_perfect_crystal_eV": {"r²SCAN": 0.61, "HSE06": 0.64, "DD-PBE0": 0.56, "PBEsol": 0.55}, "agreement": "The methods agree on the sign. In r²SCAN, HSE06, DD-PBE0 and PBEsol the migration barrier is higher along the boundary. They span 0.09 eV, or 14% of the largest.", "with_the_segregation_energy_counted": {"about": "That difference plus the segregation energy is the change in the activation energy of the flux that this defect carries, while it's dilute and in equilibrium with the perfect crystal. A strongly bound one soon fills its sites, and then gains less. Another defect may carry more.", "easiest_direction_less_the_perfect_crystal_eV": {"r²SCAN": -0.61, "HSE06": -0.65, "DD-PBE0": -0.59, "PBEsol": -0.43}, "agreement": "The methods agree on the sign. In r²SCAN, HSE06, DD-PBE0 and PBEsol that flux has a lower activation energy along the boundary. They span 0.22 eV, or 34% of the largest."}, "log10_rates": {"about": "The common logarithm of (kT/h) exp(−E/kT), per second, with that migration barrier as E. The prefactor is assumed, and entropies and correlation are left out, so it may be off by a few powers of ten. It's for a defect that is already there.", "at_400_C": {"easiest direction": {"r²SCAN": -0.6, "HSE06": -0.9, "DD-PBE0": 0.3, "PBEsol": 2.4, "spread": 3.3}, "perfect crystal": {"r²SCAN": 3.9, "HSE06": 3.8, "DD-PBE0": 4.5, "PBEsol": 6.6, "spread": 2.8}}, "at_1000_C": {"easiest direction": {"r²SCAN": 6.1, "HSE06": 6.0, "DD-PBE0": 6.7, "PBEsol": 7.8, "spread": 1.8}, "perfect crystal": {"r²SCAN": 8.6, "HSE06": 8.5, "DD-PBE0": 8.9, "PBEsol": 9.9, "spread": 1.4}}}}, "structures": {"of": "Sb in place of Si, with one Si vacancy, at the boundary, relaxed in r²SCAN", "cell_A": [[5.4442, 8.6081, 0.0], [-5.4442, 8.6081, 0.0], [0.0, 0.0, 31.271]], "boundary_at_z_A": 15.64, "symbols": "Si Si Si Si Si Si Si Si Si Si Si Si Si Si Si Si Si Si Si Si Si Si Si Si Si Si Si Si Si Si Si Si Si Si Si Si Si Si Si Si Si Si Si Si Si Si Si Si Si Si Si Si Si Si Si Si Si Si Si Si Si Si Si Si Si Si Si Si Si Si Si Si Si Si Si Si Si Si Si Si Si Si Si Si Si Si Si Si Si Si Si Si Si Si Si Si Si Si Si Si Si Si Si Si Si Si Si Si Si Si Si Si Si Si Si Si Si Si Si Si Si Si Si Si Si Si Si Si Si Si Si Si Si Si Si Si Si Si Si Si Si Si Sb", "lowest_form_A": [[4.72, 3.43, 0.38], [2.91, 1.88, 0.91], [3.71, 5.47, 0.99], [5.14, 7.25, 1.69], [1.07, 3.03, 1.89], [4.37, 7.33, 29.38], [0.31, 2.94, 29.58], [1.74, 1.17, 30.28], [2.53, 6.18, 30.36], [0.73, 7.73, 30.89], [4.72, 12.04, 0.38], [2.91, 10.48, 0.91], [3.71, 14.08, 0.99], [5.14, 15.86, 1.69], [1.07, 11.63, 1.89], [4.37, 15.94, 29.38], [0.31, 11.55, 29.58], [1.74, 9.77, 30.28], [2.53, 14.79, 30.36], [0.73, 16.34, 30.89], [3.83, 0.44, 2.56], [2.35, 4.78, 2.75], [1.03, 6.54, 3.52], [5.19, 2.1, 3.58], [2.44, 8.25, 4.32], [3.79, 3.88, 4.38], [5.13, 5.64, 5.23], [1.11, 1.32, 5.3], [3.78, 7.38, 6.08], [2.45, 3.07, 6.14], [1.08, 4.81, 6.97], [5.17, 0.47, 7.0], [2.43, 6.54, 7.84], [3.82, 2.21, 7.85], [5.17, 3.96, 8.68], [1.08, 8.26, 8.76], [2.45, 1.36, 9.55], [3.81, 5.69, 9.55], [1.09, 3.08, 10.4], [5.18, 7.4, 10.44], [3.79, 0.54, 11.31], [2.43, 4.81, 11.24], [5.24, 2.24, 12.08], [1.01, 6.46, 12.11], [2.4, 8.15, 12.86], [1.06, 1.53, 14.12], [5.22, 5.79, 13.96], [3.66, 7.42, 14.66], [1.54, 2.87, 16.27], [5.04, 0.66, 15.34], [0.71, 5.09, 15.97], [2.51, 6.64, 16.53], [0.18, 1.27, 17.38], [4.35, 5.48, 17.48], [1.66, 8.09, 18.22], [3.04, 3.63, 18.07], [4.38, 2.01, 19.09], [0.26, 6.45, 19.19], [2.98, 0.32, 19.94], [1.66, 4.63, 19.84], [0.32, 2.95, 20.84], [4.34, 7.25, 20.93], [1.67, 1.23, 21.7], [2.98, 5.48, 21.66], [4.37, 3.8, 22.55], [0.26, 8.14, 22.6], [3.02, 2.1, 23.45], [1.62, 6.38, 23.39], [0.28, 4.67, 24.29], [4.37, 0.4, 24.34], [2.99, 7.27, 25.11], [1.66, 2.98, 25.19], [4.34, 5.56, 25.97], [0.3, 1.27, 26.05], [1.65, 8.12, 26.88], [3.0, 3.89, 26.94], [0.25, 6.37, 27.7], [4.42, 2.2, 27.76], [3.09, 0.46, 28.52], [1.62, 4.72, 28.71], [3.84, 9.05, 2.56], [2.35, 13.39, 2.75], [1.03, 15.15, 3.52], [5.19, 10.71, 3.58], [2.44, 16.86, 4.34], [3.8, 12.48, 4.38], [5.14, 14.24, 5.24], [1.1, 9.93, 5.3], [3.79, 15.98, 6.1], [2.45, 11.67, 6.13], [1.07, 13.41, 6.94], [5.16, 9.07, 6.99], [2.43, 15.12, 7.83], [3.82, 10.82, 7.84], [5.16, 12.55, 8.7], [1.09, 16.84, 8.71], [2.48, 10.0, 9.59], [3.78, 14.26, 9.58], [1.12, 11.76, 10.4], [5.11, 16.0, 10.44], [3.87, 9.16, 11.32], [2.45, 13.45, 11.37], [5.27, 10.92, 12.22], [1.09, 15.22, 12.2], [2.37, 17.03, 13.07], [3.82, 12.56, 13.11], [1.14, 9.89, 13.74], [5.13, 14.33, 13.94], [3.72, 16.09, 14.7], [2.91, 11.08, 14.75], [4.59, 9.45, 15.32], [0.75, 13.8, 16.02], [2.55, 15.32, 16.57], [1.73, 11.75, 16.64], [0.41, 9.92, 17.4], [4.38, 14.13, 17.52], [1.56, 16.72, 18.2], [3.09, 12.41, 18.4], [4.36, 10.64, 19.2], [0.21, 15.04, 19.2], [3.0, 8.92, 20.0], [1.63, 13.31, 20.01], [0.27, 11.55, 20.82], [4.34, 15.86, 20.9], [1.63, 9.83, 21.7], [2.99, 14.14, 21.75], [4.38, 12.42, 22.56], [0.28, 16.75, 22.61], [3.01, 10.72, 23.43], [1.63, 15.02, 23.46], [0.27, 13.28, 24.28], [4.37, 9.01, 24.32], [2.99, 15.9, 25.16], [1.67, 11.59, 25.18], [4.35, 14.16, 25.98], [0.31, 9.88, 26.04], [1.64, 16.74, 26.9], [3.0, 12.5, 26.94], [0.24, 14.98, 27.7], [4.42, 10.81, 27.76], [3.09, 9.07, 28.52], [1.62, 13.34, 28.71], [3.64, 3.84, 13.32]], "top_of_the_easiest_route_A": [[4.72, 3.43, 0.38], [2.91, 1.88, 0.91], [3.71, 5.47, 0.99], [5.14, 7.25, 1.69], [1.07, 3.03, 1.89], [4.37, 7.33, 29.38], [0.31, 2.94, 29.58], [1.74, 1.17, 30.28], [2.53, 6.18, 30.36], [0.73, 7.73, 30.89], [4.72, 12.04, 0.38], [2.91, 10.48, 0.91], [3.71, 14.08, 0.99], [5.14, 15.86, 1.69], [1.07, 11.63, 1.89], [4.37, 15.94, 29.38], [0.31, 11.55, 29.58], [1.74, 9.77, 30.28], [2.53, 14.79, 30.36], [0.73, 16.34, 30.89], [3.84, 0.44, 2.56], [2.35, 4.78, 2.75], [1.03, 6.54, 3.52], [5.19, 2.1, 3.58], [2.44, 8.24, 4.32], [3.81, 3.87, 4.38], [5.15, 5.63, 5.23], [1.12, 1.3, 5.29], [3.79, 7.36, 6.06], [2.46, 3.05, 6.12], [1.08, 4.78, 6.94], [5.16, 0.44, 6.98], [2.44, 6.49, 7.8], [3.83, 2.19, 7.83], [5.19, 3.91, 8.68], [1.09, 8.19, 8.69], [2.44, 1.43, 9.56], [3.82, 5.64, 9.53], [1.07, 3.21, 10.44], [5.14, 7.36, 10.42], [3.77, 0.43, 11.22], [2.33, 5.15, 11.31], [5.29, 2.04, 12.0], [1.86, 7.39, 12.69], [1.01, 1.19, 13.71], [5.22, 5.78, 14.0], [3.51, 7.33, 14.53], [2.81, 2.25, 14.83], [4.69, 0.79, 15.24], [0.67, 5.15, 16.02], [2.5, 6.65, 16.54], [1.63, 3.09, 16.65], [0.21, 1.26, 17.28], [4.34, 5.51, 17.52], [1.59, 8.12, 18.18], [3.05, 3.77, 18.38], [4.38, 2.03, 19.13], [0.22, 6.47, 19.21], [2.97, 0.34, 19.94], [1.63, 4.72, 20.01], [0.28, 2.95, 20.83], [4.32, 7.28, 20.92], [1.64, 1.25, 21.7], [2.97, 5.54, 21.75], [4.36, 3.82, 22.56], [0.25, 8.16, 22.6], [3.0, 2.12, 23.45], [1.61, 6.42, 23.45], [0.26, 4.68, 24.29], [4.36, 0.42, 24.34], [2.98, 7.3, 25.15], [1.66, 2.99, 25.19], [4.33, 5.57, 25.98], [0.3, 1.28, 26.05], [1.64, 8.14, 26.9], [2.99, 3.9, 26.95], [0.24, 6.38, 27.7], [4.41, 2.21, 27.76], [3.09, 0.46, 28.52], [1.61, 4.73, 28.71], [3.84, 9.04, 2.56], [2.35, 13.39, 2.74], [1.04, 15.14, 3.51], [5.19, 10.7, 3.58], [2.45, 16.84, 4.32], [3.8, 12.47, 4.38], [5.14, 14.23, 5.22], [1.11, 9.93, 5.3], [3.78, 15.95, 6.09], [2.46, 11.67, 6.14], [1.1, 13.42, 6.97], [5.18, 9.05, 6.97], [2.45, 15.15, 7.88], [3.84, 10.79, 7.83], [5.17, 12.55, 8.67], [1.08, 16.88, 8.74], [2.49, 9.88, 9.53], [3.83, 14.24, 9.62], [1.15, 11.63, 10.34], [5.22, 15.97, 10.46], [3.65, 8.93, 11.36], [2.48, 13.29, 11.34], [5.13, 10.79, 12.05], [1.04, 14.99, 12.09], [2.37, 16.71, 12.89], [3.9, 12.51, 13.09], [1.05, 9.55, 13.66], [5.3, 14.39, 13.88], [3.7, 15.96, 14.66], [2.86, 10.9, 14.59], [4.62, 9.36, 15.16], [0.73, 13.74, 16.05], [2.52, 15.29, 16.56], [1.71, 11.64, 16.53], [0.28, 9.91, 17.31], [4.34, 14.13, 17.54], [1.56, 16.74, 18.19], [3.05, 12.36, 18.32], [4.37, 10.63, 19.12], [0.22, 15.07, 19.2], [2.97, 8.94, 19.95], [1.62, 13.3, 19.97], [0.28, 11.56, 20.84], [4.31, 15.89, 20.92], [1.64, 9.85, 21.7], [2.97, 14.14, 21.72], [4.36, 12.42, 22.55], [0.26, 16.77, 22.6], [3.0, 10.72, 23.44], [1.61, 15.02, 23.44], [0.27, 13.29, 24.29], [4.36, 9.03, 24.33], [2.98, 15.9, 25.14], [1.66, 11.6, 25.19], [4.33, 14.17, 25.98], [0.3, 9.89, 26.05], [1.64, 16.74, 26.9], [3.0, 12.5, 26.95], [0.24, 14.98, 27.7], [4.41, 10.82, 27.76], [3.09, 9.07, 28.52], [1.61, 13.34, 28.71], [3.81, 3.86, 13.07]]}, "run_times": ["search for forms and paths on the learned potential PET-MAD (143 atoms): 3,367 s on 16 vCPUs (AMD EPYC 9755).", "r²SCAN relaxations of forms, paths and saddles in the DFT code, 16 runs (143 atoms): 25 to 281 s each on one H100.", "search for forms and paths on the learned potential PET-MAD, 17 runs (143 to 215 atoms): 2 to 736 s each on 8 vCPUs (AMD EPYC 9755).", "force constants on the learned potential PET-MAD, from which DFT's optimiser starts, 5 runs (143 atoms): 150 to 195 s each on 8 vCPUs (AMD EPYC 9755).", "r²SCAN single point, with a search for lower electronic states, in the DFT code, 21 runs (143 to 216 atoms): 189 to 2,348 s each on 8 vCPUs (AMD EPYC, AMD EPYC 9755).", "HSE06 stresses of the perfect crystal, for its lattice, in the DFT code (2 atoms): 7 s on 16 vCPUs (AMD EPYC).", "HSE06 single point, with a search for lower electronic states, in the DFT code, 9 runs (143 to 216 atoms): 21 to 43 s each on one H100.", "r²SCAN electronic permittivity of the perfect crystal (2 atoms): 3 s on 16 vCPUs (AMD EPYC).", "DD-PBE0 stresses of the perfect crystal, for its lattice, in the DFT code (2 atoms): 12 s on 16 vCPUs (AMD EPYC).", "DD-PBE0 single point, with a search for lower electronic states, in the DFT code, 7 runs (143 to 215 atoms): 24 to 58 s each on one H100.", "PBEsol stresses of the perfect crystal, for its lattice, in the DFT code (2 atoms): 3 s on 16 vCPUs (AMD EPYC).", "PBEsol single point, with a search for lower electronic states, in the DFT code, 9 runs (143 to 216 atoms): 134 to 661 s each on 8 vCPUs (AMD EPYC, AMD EPYC 9755).", "DD-PBE0 single point, with a search for lower electronic states, in the DFT code, 2 runs (144 to 216 atoms): 19 to 28 s each on one H200.", "r²SCAN band edges of the perfect crystal (2 atoms): 3 s on 16 vCPUs (AMD EPYC).", "HSE06 band edges of the perfect crystal (2 atoms): 5 s on 16 vCPUs (AMD EPYC).", "DD-PBE0 band edges of the perfect crystal (2 atoms): 5 s on 16 vCPUs (AMD EPYC).", "PBEsol band edges of the perfect crystal (2 atoms): 3 s on 16 vCPUs (AMD EPYC).", "r²SCAN relaxations of forms, paths and saddles in the DFT code, 17 runs (215 atoms): 323 to 19,548 s each on 8 vCPUs (AMD EPYC 9755)."]}